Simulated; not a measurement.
{"formula": "BaPt2SnBi", "space_group": "P2_1/m", "property": "orbital make-up of the electronic states", "method": {"name": "r²SCAN+rVV10, with Löwdin's projections of the states", "program": "our DFT code", "known_error": "In our tests on 61 crystals, our DFT code and VASP agreed within 0.05 eV on a centre and 1 point on a share nine times in ten, but another choice of orbitals often changes a share by 10 to 60% of itself, and typically moves a centre by 0.1 eV, or by 0.3 for an early metal's d and 0.7 for a metal's p."}, "notes": ["Our DFT code projects the states on free atoms' orbitals, made orthogonal by Löwdin's method, and our own script averages over energy, so counts and shares are approximate.", "A shell's centre is the mean energy of the middle 80% of its filled states, over all its element's atoms, and its marks are the means around their 10% and 90% points. Its count includes its share of the bonds, so a formally empty shell has one too.", "Energies are from the Fermi level, and states are counted down to −12 eV, or −17 for Ba 5p, Sn 5s, Sn 5p, Bi 6s and Bi 6p. A shell may have gaps between its marks, so its centre is a mean and needn't be a level. Weight in a distant band can pull a mark far out, and the centre too.", "Densities of states are of both spins, and are converged to about 5%, except beside narrow peaks and in dips. Those at the Fermi level are averaged over about 0.1 eV, so beside a steep edge they take in its tail.", "The rest of the states lies in shells that aren't named, such as most elements' outer s, or in no orbital, as between the atoms. Most metals' empty p shells aren't projected on, so their neighbours' counts and shares take in part of that weight.", "The empty d shell of Ba is projected on for the shares, and not for the counts.", "The d shell of Ba is wide enough to take in part of the neighbours' states, so its weight at the Fermi level can be too high.", "These states are calculated without spin–orbit coupling, which would split Ba 5p, Bi 6p, Pt 5d and Sn 5p."], "structure": {"cell": {"a": 4.972, "b": 4.817, "c": 10.408, "beta": 92.81}, "sites": [["Ba", "2e", 0.2381, 0.25, 0.2439], ["Pt", "2e", 0.2666, 0.25, 0.6379], ["Pt", "2e", 0.8193, 0.25, 0.0033], ["Sn", "2e", 0.3054, 0.25, 0.8952], ["Bi", "2e", 0.7535, 0.25, 0.5015]], "relaxed_in": "r²SCAN+rVV10", "starting_structure": "a calculated one from the Open Quantum Materials Database"}, "values": {"filled_shells": {"Ba 5p": {"electrons_per_atom": 6.0, "centre_eV": -13.65, "lower_mark_eV": -13.9, "upper_mark_eV": -12.6}, "Pt 5d": {"electrons_per_atom": 9.2, "centre_eV": -3.25, "lower_mark_eV": -4.7, "upper_mark_eV": -1.8}, "Sn 5s": {"electrons_per_atom": 1.5, "centre_eV": -7.8, "lower_mark_eV": -9.3, "upper_mark_eV": -2.2}, "Sn 5p": {"electrons_per_atom": 2.9, "centre_eV": -3.37, "lower_mark_eV": -6.0, "upper_mark_eV": -0.7}, "Bi 6s": {"electrons_per_atom": 1.8, "centre_eV": -11.19, "lower_mark_eV": -13.0, "upper_mark_eV": -5.2}, "Bi 6p": {"electrons_per_atom": 3.5, "centre_eV": -3.38, "lower_mark_eV": -6.7, "upper_mark_eV": -0.7}}, "states_at_the_fermi_level_per_eV_per_atom": 0.44, "mean_states_per_eV_per_atom_in_ranges_from_the_fermi_level": {"−1.5 to 0 eV": 0.47, "−0.3 to 0 eV": 0.35, "0 to 0.3 eV": 0.49, "0 to 1.5 eV": 0.43}, "shares_at_the_fermi_level_percent": {"Pt 5d": 27, "Sn 5p": 22, "Bi 6p": 20, "Ba 5d": 15, "Sn 5s": 3, "Bi 6s": 3, "the rest": 11}, "states_at_the_fermi_level_per_eV_per_atom_of_its_element": {"Ba 5d": 0.32, "Pt 5d": 0.29, "Sn 5s": 0.07, "Sn 5p": 0.48, "Bi 6s": 0.058, "Bi 6p": 0.43}}, "ground_state": {"method": "r²SCAN+rVV10", "program": "our DFT code", "energy_above_hull_meV_per_atom": 0, "magnetic_order": "none"}, "notes_on_the_results": {"notes": ["Within 1.5 eV of the Fermi level the density of states, per eV and atom and averaged over about 0.1 eV, is highest (0.62) at the lower end of that range. Within 1.5 eV of the Fermi level it is lowest (0.33) at −0.25 eV."]}, "run_times": {"this_property": ["Our DFT code, r²SCAN+rVV10 single point with density of states, 2 runs (10 atoms, 224 k-points, 1,274-point k-mesh for the density of states): 53 to 58 s each on 16 vCPUs (AMD EPYC).", "Of these, the runs added for the analysis of the shells (methods run: r²SCAN+rVV10) used 15 vCPU-minutes.", "Of these, the runs added for the analysis of the Fermi level (methods run: r²SCAN+rVV10) used 14 vCPU-minutes.", "A calculation may also rest on runs that weren't added for it."]}}